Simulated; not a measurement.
{"formula": "VW2Al", "space_group": "Ama2", "property": "surface energy and work function", "of": {"face": "(1 0 0)", "terminations": ["VWAl, with W at 1.24 Å beneath it as cut", "W, with VWAl at 1.24 Å beneath it as cut"]}, "method": {"name": "r²SCAN on a slab", "program": "dft", "known_error": "In our r²SCAN tests, work functions were 0.2 eV too low on average and up to 0.7 (37 faces of 16 crystals), and five elements' mean surface energies within 21% of measurement; compounds' are untested."}, "notes": ["The surface stress is rough: in our test on one face of a metal, it went from 0.8 to 1.9 N/m with the mesh and the thickness.", "The cut breaks 16.8 V–W (2.96 to 3.04 Å), 16.8 W–Al (2.72 to 2.78 Å), 16.8 W–W (2.49 to 3.02 Å), 8.4 V–Al (2.76 Å) and 4.2 V–V (3.04 Å) bonds per nm², for the two new faces together.", "The slab's two sides differ, so its energy and stress are their means, and any pair of numbers is in the order of the terminations.", "The slab is bare and stoichiometric. A learned potential (PET-OMat) chose its cut and starting positions, from which r²SCAN relaxed it, with its middle held. A reconstruction may have been missed, and no other thickness was tried.", "The values leave out spin–orbit coupling."], "values": {"mean_surface_energy_J_per_m2": 3.12, "work_function_eV": [4.56, 3.72], "mean_tensile_surface_stress_averaged_over_directions_N_per_m": 0.9, "outer_atoms_move_out_from_slab_middle_A": [{"V": -0.26, "W": -0.25, "Al": 0.06}, {"W": -0.06}]}, "structure": {"cell": {"a": 4.975, "b": 6.877, "c": 6.906}, "sites": [["V", "4b", 0.25, 0.1275, 0], ["W", "4a", 0, 0, 0.3818], ["W", "4b", 0.25, 0.3757, 0.2517], ["Al", "4b", 0.25, 0.2576, 0.6281]], "relaxed_in": "r²SCAN", "starting_structure": "a calculated one from the Open Quantum Materials Database", "slab": {"atoms": 24, "thickness_A": 14.9, "surface_cell": {"a": 4.87, "b": 4.87, "gamma": 90.2}}}, "ground_state": {"method": "r²SCAN", "program": "dft", "energy_above_hull_meV_per_atom": 12, "magnetic_order": "none"}, "notes_on_the_results": {"notes": ["Another cut of this face gives 3.1 J/m²."]}, "run_times": {"this_property": ["The learned potential PET-OMat, first guess at the structure, which DFT may not use (8 atoms): 13 s on 4 vCPUs (AMD EPYC).", "The learned potential PET-OMat, screening and relaxations of candidate slabs, 3 runs (at most 112 atoms): from 53 s (1 face) to 4.0 min (15 faces) on 16 vCPUs (AMD EPYC), summing to 5.8 min.", "r²SCAN relaxation in a fixed cell, 6 runs (cell with vacuum): from 76 s (24 atoms, 64 k-points, 7 steps) to 4.4 min (48 atoms, 36 k-points, 10 steps) on 16 vCPUs (Intel Xeon), summing to 14 min.", "r²SCAN single point, 11 runs: from 25 s (8 atoms, 2,016 k-points) to 3.0 min (48 atoms, 64 k-points, cell with vacuum) on 16 vCPUs (Intel Xeon), summing to 15 min.", "Together these used 9.4 vCPU-hours.", "These runs were for 6 cuts of its faces together."]}}